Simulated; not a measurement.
{"formula": "CdTe", "space_group": "P6_422", "property": "large polarons", "method": {"name": "r²SCAN+rVV10, by Fröhlich's model and Feynman's solution of it, from the band masses, the Born charges and the vibrations at Γ, with the response to a field in r²SCAN", "program": "dft", "known_error": "In our tests on six simple semiconductors and halides, the electrons' coupling lay within 20% of the value that follows from measurements in five (listed by Devreese, arXiv:cond-mat/0004497) and was half of it in CuCl (whose measured phonon we took from memory), and holes, edges of d or f bands and compounds of Pb, Bi or Po weren't tested."}, "notes": ["Spin–orbit coupling is left out. Where the edge is made of the p, d or f levels of Te, it can change a mass severalfold, and the other values change with the mass.", "Masses are in electron masses, at the polar phonons' energy from each band edge, and α is the Fröhlich coupling. The model leaves out short-range forces, which can trap a carrier whatever its α.", "The remaining notes are on the crystal's structure and ground state.", "A real form can lie above another if it is made at high pressure or temperature. DFT can also misrank two forms, as r²SCAN puts rutile above anatase, and hcp Co above bcc.", "Without spin–orbit coupling, a narrow gap in r²SCAN+rVV10 of a compound of Sb, Te, Hg or Tl can be too wide as well as too narrow."], "caution": "Some of these results are doubtful; see the notes after them.", "structure": {"cell": {"a": 4.526, "c": 10.426}, "sites": [["Cd", "3c", 0.5, 0, 0], ["Te", "3d", 0.5, 0, 0.5]], "relaxed_in": "r²SCAN+rVV10", "starting_structure": "a calculated one from the Materials Project"}, "values": {"electron_frohlich_coupling": null, "electron_polaron_binding_meV": null, "electron_polaron_mass_m_e": null, "hole_frohlich_coupling": null, "hole_polaron_binding_meV": null, "hole_polaron_mass_m_e": null, "mean_longitudinal_polar_phonon_meV": null}, "ground_state": {"method": "r²SCAN+rVV10", "program": "dft", "energy_above_hull_meV_per_atom": 72, "magnetic_order": "none"}, "notes_on_the_results": {"notes": ["A polar vibration is so soft that the coupling depends on small errors in the forces. The lowest polar one lies at 32 cm⁻¹, and its kinetic energy is 64% Cd and 36% Te.", "ε∞ is 9.92 and ε₀ is 17.7, and 1/ε∞ − 1/ε₀, as a mean over directions, is 0.0448. The longitudinal polar modes that screen most lie between 4 and 21 meV. One mean stands for them only roughly. Of all this, only ε∞ counts as a value.", "Electrons, at Γ: the conductivity mass is 0.071, and α uses ⟨√m⟩² = 0.072. Summed over the polar modes, α is 0.41, and with a mean phonon of 13 meV the length √(ħ/2mω) is 63.5 Å. The polaron is bound by 5.4 meV, and its mass is 0.076. None of these numbers for the electrons counts as a value, since they rest on that soft vibration.", "Holes, at A: the conductivity mass is 0.32, and α uses ⟨√m⟩² = 0.32. Summed over the polar modes, α is 0.85, and with a mean phonon of 13 meV the length √(ħ/2mω) is 29.7 Å. The polaron is bound by 11.5 meV, and its mass is 0.37. Another valley, 0.12 eV further from the gap, is left out. None of these numbers for the holes counts as a value, since they rest on that soft vibration.", "The lowest vibration at Γ, at 10 cm⁻¹, is too near zero to tell whether the crystal would distort.", "With so narrow a calculated gap, ε∞ and a light band's mass can be far off, and the polarons' values with them.", "The remaining notes are on the crystal's structure and ground state.", "The crystal's relaxation began in space group P3_121 with 6 atoms in the primitive cell, and ended within 0.03 Å of the higher symmetry of space group P6_422.", "The crystal lies 72 meV per atom above another structure of this formula, a measured one (COD 9008840) in space group F-43m."]}, "run_times": {"this_property": ["r²SCAN+rVV10 finite-difference Γ-point phonons with their ground state (6 atoms, 243 k-points): 82 s on 16 vCPUs (AMD EPYC).", "r²SCAN DFPT permittivity and Born charges with their ground state (6 atoms, 243 k-points, 1,176-point k-mesh for the field's response in a reduced basis): 2.5 min on 16 vCPUs (AMD EPYC).", "r²SCAN+rVV10 single point with band energies, 5 runs (6 atoms, 144 k-points): from 12 s (bands at 23 k-points) to 23 s (bands at 56 k-points) on 4 vCPUs (AMD EPYC), summing to 86 s.", "Together these used 68 vCPU-minutes."]}}